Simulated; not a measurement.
{"step": "CH3C* → CH2C* + H*", "face": "MnP-type RhSi(011)", "about": "Part of a network of reactions for the thermal atomic layer deposition of RhSi on itself. The slab was cut from the crystal at rev-vdW-DF2's lattice (a = 5.570, b = 3.107, c = 6.393 Å), and is 7.0 Å thick, with its lowest 50% of atoms held and Si outermost. In rev-vdW-DF2 it had the lowest surface energy of 38 endings of 9 low-index faces that aren't polar, each in its smallest cell, at chemical potentials midway between those of the film's equilibria with its two neighbouring solids. In rev-vdW-DF2's tests of this slab with Cl, CO and an adatom, a finer k-mesh than the energies' moved an energy of adsorption by up to 0.02 eV (1.2%), and more held layers by 0.05 eV (3.8%), where the percentages are of those energies' mean size. The film is taken to be this form of the crystal, though it may grow in another, or be amorphous.", "method": "Plane-wave PAW DFT in our DFT code. rev-vdW-DF2 made the structures and vibrations, from starts that learned potentials proposed, and r²SCAN+rVV10, optB88-vdW and RPBE are single points on those structures. optB88-vdW is close kin to rev-vdW-DF2, so their agreement shows little, and RPBE has no dispersion, so it binds large fragments too weakly. A star marks what is adsorbed. Each fragment is alone in its cell on a clean face, where a film that grows is crowded and rough. Energies are electronic, with no zero-point energy unless they say so. The slab is Rh48Si48, with its lowest 48 atoms held, in a cell of 1.58 nm² by 22.5 Å, with a dipole correction. Its k-mesh is 2×2 shifted for structures and 2×2 shifted for energies, which are extrapolated from a Gaussian smearing of 0.2 eV. Each energy had a search for lower electronic states. rev-vdW-DF2's also tested for a magnet, and the other methods have spin only where it found one. Wavenumbers are with the slab held still, so by the reduced mass the stretch of a bond to one of its atoms is too low, by up to about half where that atom is much the lighter. Reactants and products are each at their lowest found, and apart, from runs that aren't among those timed here. Atoms count as bonded within 1.22 times the sum of their covalent radii plus 0.1 Å, and hollows of different stacking aren't told apart.", "search": "The learned potential PET-MAD began 18 scans and 40 guesses with the bonds half made, and refined the lowest, which it also tried at 24 other places. Another learned potential climbed from 32 copies of the lowest tops. DFT tried 3 of the lowest paths, and a lower one may exist. Moves between sites and conformers are taken to be faster than the step. One calculator jumped between all these structures, which is the likely cause of any warning on its trajectory's energy.", "known_errors": ["Against 15 barriers of small molecules on Ru, Rh, Ir and NiAl, derived from measurements (three are those of functionals that match molecular beams, one of them RPBE), the mean absolute error was 0.41 eV (46% of the mean size) in rev-vdW-DF2, 0.50 (55%) in r²SCAN+rVV10, 0.35 (39%) in optB88-vdW and 0.16 (18%) in RPBE. On average rev-vdW-DF2 put the 7 from the gas 0.56 eV (77%) too low, the 5 splittings on the surface 0.29 eV (31%) too low and the 3 recombinations 0.28 eV (22%) too high. In rev-vdW-DF2, 29 differences between them of over 0.2 eV (0.87 on average) were 58% off, and 86% had the right sign. So rev-vdW-DF2 missed our pass mark (0.2 eV and 25%, with differences under 50% off and 85% right in sign). RPBE met it. Trends between faces are barely tested. No measured case had a halogen, a precursor or a large ligand, or was on Mo or a silicide.", "A random 162 steps were searched again on PET-MAD alone, about three times as hard and from another seed. In rev-vdW-DF2 its top was over 0.1 eV lower (about 14% of a typical barrier) in 24, and that much higher in 11. Only 10 of the lower ones were converged saddles that lead to the products, and those were at most 0.5 eV lower.", "As a test of the program alone, VASP made r²SCAN+rVV10 single points on the same structures for 1099 steps of smaller fragments without spin. Its barriers differed from our DFT code's by a mean 0.004 eV (0.6% of their mean size), and by at most 0.03."], "outcome": "The top is a saddle that was converged on DFT's forces, with a negative curvature along its mode. DFT relaxations from its two sides gave the structures before and after it. Those could stop at 0.05 eV/Å, so either may be a shelf and no true minimum.", "top_above_the_reactants_eV": {"rev-vdW-DF2": 0.58, "r²SCAN+rVV10": 0.55, "optB88-vdW": 0.66, "RPBE": 0.75, "range": "0.20 eV, 31% of their mean size (0.11 eV without RPBE)"}, "reaction_energy_eV": {"rev-vdW-DF2": -0.04, "r²SCAN+rVV10": -0.19, "optB88-vdW": -0.03, "RPBE": -0.08, "range": "0.16 eV, of values near zero (0.16 eV without RPBE)", "signs": "too near zero to tell"}, "rates": {"about": "By transition-state theory, at kT/h over the highest in free energy of the top and the two sides, with no tunnelling, diffusion or count of equivalent paths. Where two fragments meet, a constant is per site, and is to be multiplied by both coverages. The adsorbate's atoms vibrate harmonically on a rigid slab, with imaginary modes and those under 50 cm⁻¹ raised to that, which understates the entropy of what is loosely bound.", "°C": [200, 300, 400], "forward": {"rev-vdW-DF2_zero_point_change_to_the_top_eV": -0.14, "rev-vdW-DF2_prefactor_over_the_top_at_300_°C_per_s": "2.4e+12", "log10_rate_constant_per_s": {"rev-vdW-DF2": [7.6, 8.5, 9.1], "r²SCAN+rVV10": [7.9, 8.7, 9.3], "optB88-vdW": [6.8, 7.8, 8.5], "RPBE": [5.9, 7.0, 7.9], "range": [2.0, 1.7, 1.4], "range_without_RPBE": [1.1, 0.9, 0.8]}}, "backward": {"rev-vdW-DF2_zero_point_change_to_the_top_eV": -0.05, "rev-vdW-DF2_prefactor_over_the_top_at_300_°C_per_s": "8.8e+12", "log10_rate_constant_per_s": {"rev-vdW-DF2": [6.8, 7.9, 8.7], "r²SCAN+rVV10": [5.5, 6.9, 7.8], "optB88-vdW": [6.1, 7.3, 8.2], "RPBE": [4.6, 6.1, 7.1], "range": [2.2, 1.8, 1.6], "range_without_RPBE": [1.3, 1.0, 0.9]}}}, "in_rev-vdW-DF2": {"apart": {"CH3C*": "C to 2 Rh and 1 Si", "CH2C*": "C to 2 Rh and 2 Si; C to 1 Si", "H*": "H to 1 Si"}, "along_the_path": {"before": {"eV_against_the_top_on_the_structures_mesh": -0.59, "parting_C2–H4_Å": 1.1, "bonded": "C to 2 Rh and 1 Si"}, "top": {"eV_against_the_top_on_the_structures_mesh": 0.0, "parting_C2–H4_Å": 1.53, "bonded": "C to 2 Rh and 1 Si; C to 1 Rh; H to 1 Rh"}, "after": {"eV_against_the_top_on_the_structures_mesh": -0.29, "parting_C2–H4_Å": 2.35, "bonded": "C to 2 Rh and 1 Si; C to 1 Rh; H to 2 Rh"}}, "at_the_top": {"bonds_to_the_slab_Å": {"C1–Si(s)": [1.82], "C1–Rh(s)": [2.08, 2.19], "C2–Rh(s)": [2.38], "H4–Rh(s)": [1.76]}, "own_bonds_Å": {"C1–C2": 1.42, "C2–H3": 1.1, "C2–H5": 1.1}, "bader_charge_e": -0.91, "bader_charges_e": {"C1": -0.94, "C2": -0.06, "H3": 0.06, "H4": -0.01, "H5": 0.06}, "work_function_eV": {"clean": 4.84, "with_it": 4.59}, "d_band_centre_of_the_bonded_atoms_when_clean_eV": -2.06, "largest_move_of_a_slab_atom_Å": 0.47, "wavenumbers_cm-1": "885i 208 265 393 477 507 526 899 1017 1037 1261 1404 1444 2966 3045", "structure_Å": "C1 0.00 0.00 0.89; C2 -0.44 1.10 1.67; H3 0.18 1.44 2.51; H4 -0.52 2.35 0.78; H5 -1.52 1.20 1.83; Rh(s) -0.90 -0.88 -0.76; Rh(s) 0.58 1.67 -0.41; Si(s) 1.59 -0.71 0.35"}}, "run_times": ["a search for a fragment's poses with the learned potential PET-MAD (101 atoms): 161 s on 16 vCPUs (AMD EPYC).", "a search for a step's saddles with the learned potential PET-MAD (101 atoms): 1,036 s on 16 vCPUs (AMD EPYC).", "rev-vdW-DF2 search for a saddle and its ends in our DFT code, with the learned potential PET-MAD choosing the steps (101 atoms): 1,019 s on 16 vCPUs (AMD EPYC).", "rev-vdW-DF2 relaxation of a slab in our DFT code (96 atoms): 34 s on 16 vCPUs (AMD EPYC).", "rev-vdW-DF2 single point on a slab in our DFT code, with a search for lower electronic states, 3 runs (96 to 101 atoms): 20 to 224 s each on 16 vCPUs (AMD EPYC).", "r²SCAN+rVV10 single point on a slab in our DFT code, with a search for lower electronic states, 2 runs (96 to 101 atoms): 98 to 263 s each on 16 vCPUs (AMD EPYC, Intel Xeon).", "optB88-vdW single point on a slab in our DFT code, with a search for lower electronic states, 2 runs (96 to 101 atoms): 34 to 40 s each on 16 vCPUs (AMD EPYC).", "RPBE single point on a slab in our DFT code, with a search for lower electronic states, 2 runs (96 to 101 atoms): 19 to 48 s each on 16 vCPUs (AMD EPYC).", "searches for saddles and their ends with a learned potential, and not DFT (101 atoms): 10 s on one shared H100.", "rev-vdW-DF2 force constants of an adsorbate by finite differences in our DFT code (101 atoms): 769 s on 16 vCPUs (Intel Xeon)."]}